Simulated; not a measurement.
{"formula": "NdPaN2Se", "space_group": "I4mm", "property": "band gap", "method": {"name": "HSE06, without phonons or spin–orbit coupling, but for the values that name the coupling", "program": "our DFT code", "known_error": "In our three tests on gaps that end in an empty f level, HSE06 without spin–orbit coupling lay 0 to 1.1 eV above the measured optical gap."}, "notes": ["Real 4f levels can lie within the gap, and absorb light below it.", "Coordinates of k are in the reciprocal axes of the conventional cell.", "The remaining notes are on the crystal's structure and ground state.", "Few compounds of Pa have been made, so a missing competing phase is likelier than usual.", "Nd is calculated as trivalent, with its 4f electrons held in the core, so their moment and levels are left out. Its PAW file is pslibrary's, regenerated with an added f projector that was set by agreement with VASP.", "The ground state's values with spin–orbit coupling are our DFT code's without it, plus the changes that VASP finds in r²SCAN, since our DFT code can't add it with our PAW files that hold 4f electrons in the core."], "caution": "The crystal's structure or ground state is in some doubt; see the notes after the results.", "structure": {"cell": {"a": 3.932, "c": 12.424}, "sites": [["Nd", "2a", 0, 0, 0], ["Pa", "2a", 0, 0, 0.3147], ["N", "4b", 0, 0.5, 0.3905], ["Se", "2a", 0, 0, 0.6526]], "relaxed_in": "r²SCAN", "starting_structure": "a calculated one from the Alexandria database"}, "values": {"band_gap_eV": 2.44, "gap_type": "indirect", "valence_top_at": "zone-boundary point k = (0.5, 0.5, 0.5)", "conduction_bottom_at": "Γ", "least_direct_gap_eV": 2.56, "least_direct_gap_at": "Γ", "band_gap_with_spin_orbit_eV": 2.34, "least_direct_gap_with_spin_orbit_eV": 2.34}, "ground_state": {"method": "r²SCAN", "program": "our DFT code", "energy_above_hull_meV_per_atom": 45, "band_gap_eV": 1.73, "band_gap_with_spin_orbit_eV": 1.63, "magnetic_order_without_4f_moments": "none"}, "notes_on_the_results": {"notes": ["The gap with spin–orbit coupling is HSE06's, less the 0.10 eV that the coupling takes from the gap in VASP's r²SCAN on this structure. That is only an estimate, and may be too wide, since VASP's band edges weren't searched for. The least direct gap with it is estimated in the same way. The coupling can't be added in our DFT code, since our PAW files with 4f electrons in the core are only scalar-relativistic.", "The remaining notes are on the crystal's structure and ground state.", "The crystal lies 45 meV per atom above another structure of this formula, one from our own calculations in space group P2/m.", "The ground state's band edges weren't searched for again with spin–orbit coupling, so its gap with that may be too wide."]}, "run_times": {"this_property": ["Our DFT code, HSE06 single point with band energies (5 atoms, 147 k-points, bands at 4 k-points): 10 min on 16 vCPUs (Intel Xeon)."]}}